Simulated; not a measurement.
{"formula": "LaMg6Cu2", "space_group": "P4/mmm", "property": "orbital make-up of the electronic states", "method": {"name": "r²SCAN, with Löwdin's projections of the states", "program": "our DFT code", "known_error": "In our tests on 61 crystals, our DFT code and VASP agreed within 0.05 eV on a centre and 1 point on a share nine times in ten, but another choice of orbitals often changes a share by 10 to 60% of itself, and typically moves a centre by 0.1 eV, or by 0.3 for an early metal's d and 0.7 for a metal's p."}, "notes": ["Our DFT code projects the states on free atoms' orbitals, made orthogonal by Löwdin's method, and our own script averages over energy, so counts and shares are approximate.", "A shell's centre is the mean energy of the middle 80% of its filled states, over all its element's atoms, and its marks are the means around their 10% and 90% points. Its count includes its share of the bonds, so a formally empty shell has one too.", "Energies are from the Fermi level, and states are counted down to −12 eV, or −17 for La 5d. A shell may have gaps between its marks, so its centre is a mean and needn't be a level. Weight in a distant band can pull a mark far out, and the centre too.", "Densities of states are of both spins, and are converged to about 5%, except beside narrow peaks and in dips. Those at the Fermi level are averaged over about 0.1 eV, so beside a steep edge they take in its tail.", "The d shell of La is wide enough to take in part of the neighbours' states, so its weight in the filled states and at the Fermi level can be too high.", "The f shell of La is empty in the free atom, so its count is mixed in from other states, and its weight in the filled states and at the Fermi level depends much on the projection."], "caution": "Some of these results are doubtful; see the notes after them.", "values": {"filled_shells": {"La 5d": {"electrons_per_atom": 2.5, "centre_eV": -1.74, "lower_mark_eV": -4.1, "upper_mark_eV": -0.2}, "La 4f": {"electrons_per_atom": 0.1, "centre_eV": -1.39, "lower_mark_eV": -3.3, "upper_mark_eV": -0.1}, "Cu 3d": {"electrons_per_atom": 9.8, "centre_eV": -3.02, "lower_mark_eV": -3.5, "upper_mark_eV": -2.5}}, "states_at_the_fermi_level_per_eV_per_atom": 0.55, "mean_states_per_eV_per_atom_in_ranges_from_the_fermi_level": {"−1.5 to 0 eV": 0.46, "−0.3 to 0 eV": 0.52, "0 to 0.3 eV": 0.53, "0 to 1.5 eV": 0.5}, "shares_at_the_fermi_level_percent": {"La 5d": 29, "Cu 3d": 4, "La 4f": 2, "the rest": 64}, "states_at_the_fermi_level_per_eV_per_atom_of_its_element": {"La 5d": 1.45, "La 4f": 0.11, "Cu 3d": 0.1}}, "structure": {"cell": {"a": 4.331, "c": 10.455}, "sites": [["La", "1a", 0, 0, 0], ["Mg", "1b", 0, 0, 0.5], ["Mg", "1d", 0.5, 0.5, 0.5], ["Mg", "4i", 0, 0.5, 0.2743], ["Cu", "2h", 0.5, 0.5, 0.1165]], "relaxed_in": "r²SCAN", "starting_structure": "a calculated one from the Alexandria database"}, "ground_state": {"method": "r²SCAN", "program": "our DFT code", "energy_above_hull_meV_per_atom": 46, "magnetic_order": "none"}, "notes_on_the_results": {"notes": ["Within 1.5 eV of the Fermi level the density of states, per eV and atom and averaged over about 0.1 eV, is highest (0.70) at the upper end of that range. Within 1.5 eV of the Fermi level it is lowest (0.34) at −1.35 eV.", "The rest of the states lies in shells that aren't named, such as most elements' outer s, or in no orbital, as between the atoms. At the Fermi level it is so large that the named shells are a poor description. Most metals' empty p shells aren't projected on, so their neighbours' counts and shares take in part of that weight."]}, "run_times": {"this_property": ["Our DFT code, r²SCAN single point with density of states (9 atoms, 256 k-points, 1,575-point k-mesh for the density of states): 8 s on 16 vCPUs (AMD EPYC)."]}}